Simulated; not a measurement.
{"material": "amorphous AlBO₃ on InGaAs₂", "family": "amorphous insulators on silicon, germanium and other cubic channels", "design": {"channel": "InGaAs2", "host": "Al", "guest": "B", "share": 0.5, "nitrogen": 0}, "what": "one periodic stack of amorphous AlBO₃ and InGaAs₂(001), with two interfaces", "formula": "Al35Ga24In24As40B35O117", "method": "A stack is periodic, with two abrupt interfaces on InGaAs₂(001), and has no native oxide, interlayer, hydrogen or fixed charge. Both of the channel's faces end in Ga and In. The insulator has just enough extra anions to take the electrons of the faces' cut bonds. The channel is an unstrained, ordered cell of eight atoms, and not a random alloy. The insulator was melted and quenched between the faces by the learned potential PET-MAD, with every mass set to 25 u, under restraints that keep the channel whole, its back bonds free of anions, the anions apart and the film unpolarised. Then r²SCAN relaxed it for up to about eight steps at one k-point, with the channel's inner planes held, and lined up the two sides by the potentials at their atoms. The insulator's edges are medians over 6 cells of the glass alone, which PET-MAD quenched and r²SCAN relaxed. They are from PBE0 with 1/ε∞ of exact exchange, in one snapshot of PET-MAD's zero-point and 300 K vibrations. The channel's edges are HSE06's at r²SCAN's lattice, with the valence edge raised as spin–orbit coupling raises r²SCAN's. The code is our DFT code, but for the channel's lattice and spin–orbit shift and the glass's ε∞, which are VASP's.", "check_against_measurements": {"summary": "This method failed its check, against internal photoemission from one group on 12 channels and photoemission from seven groups on silicon. Between channels, a change in the insulator's conduction edge over the channel's valence edge was 0.68 eV off (root mean square), where 0.5 was allowed and predicting no change gives 0.70. A change of insulator was 0.69 eV off for electrons, against 0.64, and 0.87 for holes, against 0.92. Without silica, both were about twice as far off as predicting no change. Against internal photoemission, the conduction edges of insulators other than silica lay 0.5 eV too low on silicon, on average, and 0.5 eV too high on germanium. Barriers for holes were 0.7 eV too high on average, and Al₂O₃'s and HfO₂'s on silicon 0.9 to 2.3 eV too high. Nine of the alloy channels weren't compared, SiGe among them. The channel's gap, which the barrier for electrons subtracts, is unchecked, as are the density, the permittivity and the bonds.", "properties": {}}, "caveats": ["The potential feels no long-range field, and it sets where the ions near the interface end up, and so the interface's dipole. Melting eight pairs again in r²SCAN moved their mean barriers by up to 0.7 eV, and the standard errors leave that out.", "A stack has a gap if r²SCAN gives it over 0.3 eV at its one k-point. The others are averaged in, and the mean is unsound if they are the majority.", "By our own rule, a cell is partly crystallised if its cations' strongest Bragg peak is over half a perfect crystal's. Glassy ones have 0.15 to 0.4 of it, and some lie between.", "The hybrid's gaps of these glasses can miss those of real films by about 2 eV either way. Silica's is 9.9 eV against a measured 8.9 (Afanas'ev and Stesmans, 2000)."], "against_photoemission": "This very pair wasn't compared. In the check's Al₂O₃ on InGaAs₂, the insulator's conduction edge over the channel's valence edge is 0.27 eV below one group's measured value, and the barrier for holes is 1.33 eV above what follows from that group's gap of the insulator. This design may miss by another amount.", "this_stack": {"electron_barrier_ev": 5.008, "hole_barrier_ev": 2.951, "r2scan_gap_at_one_k_point_ev": 1.529}, "mean_of_all_stacks": {"electron_barrier_ev": 4.162, "hole_barrier_ev": 3.797, "percent_with_a_gap": 100.0}, "partly_crystallised": false, "strongest_bragg_peak_of_the_cations": 0.171, "mean_atom_of_the_channel_faces": {"bonds_to_insulator_anions": 2.188, "bonds_to_insulator_cations": 0.188, "bonds_along_the_face": 0.0, "share_with_under_four_bonds": 0.0}, "largest_force_left_ev_angstrom": 0.069, "quench_ps": 13.8, "structure_from_learned_potential": {"lattice_angstrom": [[11.782, 0.0, 0.0], [0.0, 11.782, 0.0], [0.0, 0.0, 33.393]], "sites_fractional": [["Ga", 0.0133, 0.0101, 0.4258], ["In", 0.2465, 0.2525, 0.4416], ["Ga", 0.9942, 0.4923, 0.451], ["In", 0.2751, 0.7614, 0.4451], ["Ga", 0.4813, 0.9789, 0.4306], ["In", 0.766, 0.2715, 0.446], ["Ga", 0.4713, 0.5247, 0.4379], ["In", 0.7203, 0.7051, 0.4329], ["As", 0.1081, 0.3752, 0.3989], ["As", 0.3826, 0.1303, 0.3956], ["As", 0.1214, 0.8603, 0.3953], ["As", 0.3758, 0.6396, 0.3885], ["As", 0.6081, 0.3811, 0.4027], ["As", 0.8776, 0.1357, 0.3954], ["As", 0.6174, 0.8661, 0.3935], ["As", 0.8881, 0.609, 0.3975], ["Ga", 0.0001, 0.252, 0.3524], ["In", 0.2485, 0.9983, 0.3524], ["Ga", 0.9985, 0.7449, 0.3523], ["In", 0.2432, 0.4948, 0.3527], ["Ga", 0.5049, 0.253, 0.3538], ["In", 0.7508, 0.0018, 0.3521], ["Ga", 0.5007, 0.7513, 0.3483], ["In", 0.743, 0.491, 0.3532], ["As", 0.1151, 0.125, 0.3087], ["As", 0.385, 0.375, 0.3087], ["As", 0.1151, 0.625, 0.3087], ["As", 0.385, 0.875, 0.3087], ["As", 0.6151, 0.125, 0.3087], ["As", 0.885, 0.375, 0.3087], ["As", 0.6151, 0.625, 0.3087], ["As", 0.885, 0.875, 0.3087], ["Ga", 0.0, 0.0, 0.2646], ["In", 0.25, 0.25, 0.2646], ["Ga", 0.0, 0.5, 0.2646], ["In", 0.25, 0.75, 0.2646], ["Ga", 0.5, 0.0, 0.2646], ["In", 0.75, 0.25, 0.2646], ["Ga", 0.5, 0.5, 0.2646], ["In", 0.75, 0.75, 0.2646], ["As", 0.1151, 0.375, 0.2205], ["As", 0.385, 0.125, 0.2205], ["As", 0.1151, 0.875, 0.2205], ["As", 0.385, 0.625, 0.2205], ["As", 0.6151, 0.375, 0.2205], ["As", 0.885, 0.125, 0.2205], ["As", 0.6151, 0.875, 0.2205], ["As", 0.885, 0.625, 0.2205], ["Ga", 0.0, 0.25, 0.1764], ["In", 0.25, 0.0, 0.1764], ["Ga", 0.0, 0.75, 0.1764], ["In", 0.25, 0.5, 0.1764], ["Ga", 0.5, 0.25, 0.1764], ["In", 0.75, 0.0, 0.1764], ["Ga", 0.5, 0.75, 0.1764], ["In", 0.75, 0.5, 0.1764], ["As", 0.1151, 0.125, 0.1323], ["As", 0.385, 0.375, 0.1323], ["As", 0.1151, 0.625, 0.1323], ["As", 0.385, 0.875, 0.1323], ["As", 0.6151, 0.125, 0.1323], ["As", 0.885, 0.375, 0.1323], ["As", 0.6151, 0.625, 0.1323], ["As", 0.885, 0.875, 0.1323], ["Ga", 0.9969, 0.0033, 0.0904], ["In", 0.258, 0.2453, 0.0886], ["Ga", 0.0041, 0.5026, 0.0884], ["In", 0.25, 0.75, 0.0887], ["Ga", 0.5042, 0.9986, 0.087], ["In", 0.7481, 0.2484, 0.0868], ["Ga", 0.5096, 0.4952, 0.0887], ["In", 0.7549, 0.7438, 0.0859], ["As", 0.1312, 0.3854, 0.0479], ["As", 0.4017, 0.1321, 0.0423], ["As", 0.1178, 0.8887, 0.0476], ["As", 0.3873, 0.6173, 0.0489], ["As", 0.6329, 0.3843, 0.0407], ["As", 0.8861, 0.1191, 0.0419], ["As", 0.6222, 0.8731, 0.0413], ["As", 0.9, 0.6251, 0.0397], ["Ga", 0.0084, 0.263, 0.0098], ["In", 0.2331, 0.0372, 0.0067], ["Ga", 0.0241, 0.7583, 0.001], ["In", 0.2914, 0.476, 0.0002], ["Ga", 0.5077, 0.2749, 0.9959], ["In", 0.787, 0.9615, 0.9958], ["Ga", 0.5023, 0.7325, 0.005], ["In", 0.7954, 0.4775, 0.9928], ["O", 0.0504, 0.5501, 0.9392], ["Al", 0.2789, 0.4283, 0.6558], ["O", 0.2329, 0.1674, 0.7132], ["O", 0.1678, 0.3303, 0.9343], ["O", 0.8365, 0.5986, 0.5623], ["O", 0.4019, 0.7612, 0.9636], ["O", 0.417, 0.7001, 0.5996], ["Al", 0.6134, 0.5399, 0.8018], ["O", 0.908, 0.824, 0.5397], ["B", 0.1496, 0.6134, 0.9385], ["B", 0.9573, 0.2974, 0.5029], ["O", 0.0888, 0.8011, 0.6844], ["B", 0.663, 0.9998, 0.7815], ["Al", 0.8699, 0.6928, 0.5223], ["O", 0.2217, 0.7882, 0.6318], ["Al", 0.8717, 0.4544, 0.5968], ["Al", 0.1625, 0.225, 0.5368], ["O", 0.9656, 0.3421, 0.8933], ["B", 0.8789, 0.3555, 0.6717], ["Al", 0.6075, 0.685, 0.5099], ["O", 0.6461, 0.1093, 0.7733], ["O", 0.6002, 0.309, 0.7274], ["Al", 0.7134, 0.2123, 0.745], ["Al", 0.8625, 0.4349, 0.7761], ["O", 0.3664, 0.2735, 0.7519], ["Al", 0.4245, 0.6994, 0.8179], ["O", 0.2899, 0.8875, 0.538], ["O", 0.4903, 0.2147, 0.4948], ["O", 0.6631, 0.8355, 0.7074], ["O", 0.9261, 0.8542, 0.9678], ["O", 0.6001, 0.9294, 0.8036], ["Al", 0.6385, 0.7201, 0.6793], ["O", 0.0092, 0.9786, 0.4803], ["O", 0.0315, 0.4762, 0.5959], ["O", 0.724, 0.5318, 0.9403], ["O", 0.6136, 0.3015, 0.8724], ["B", 0.7672, 0.5253, 0.674], ["O", 0.069, 0.3157, 0.5097], ["O", 0.2368, 0.9477, 0.9509], ["O", 0.2016, 0.5231, 0.7948], ["Al", 0.012, 0.8553, 0.7255], ["O", 0.585, 0.9335, 0.5907], ["O", 0.3843, 0.3458, 0.9775], ["O", 0.2083, 0.0008, 0.782], ["Al", 0.4775, 0.7857, 0.9145], ["Al", 0.0234, 0.407, 0.9331], ["O", 0.1727, 0.6984, 0.9078], ["B", 0.64, 0.8951, 0.6243], ["B", 0.8299, 0.1634, 0.6757], ["O", 0.9046, 0.3702, 0.4731], ["Al", 0.6304, 0.0825, 0.6078], ["B", 0.7231, 0.5662, 0.5711], ["O", 0.9541, 0.0112, 0.5687], ["B", 0.137, 0.8411, 0.6511], ["Al", 0.5179, 0.4019, 0.8578], ["O", 0.3165, 0.6104, 0.8455], ["O", 0.604, 0.1932, 0.9645], ["B", 0.2803, 0.5211, 0.4711], ["B", 0.1832, 0.8457, 0.5317], ["B", 0.2255, 0.0321, 0.9216], ["O", 0.4566, 0.4899, 0.7264], ["B", 0.6425, 0.6085, 0.9483], ["Al", 0.1509, 0.0945, 0.7491], ["B", 0.8191, 0.8585, 0.7798], ["O", 0.5202, 0.752, 0.8598], ["Al", 0.1907, 0.8673, 0.7968], ["O", 0.3404, 0.4307, 0.4557], ["O", 0.6173, 0.6416, 0.9862], ["O", 0.7462, 0.1344, 0.5836], ["Al", 0.2466, 0.7443, 0.8632], ["B", 0.5726, 0.1341, 0.4869], ["O", 0.1897, 0.4616, 0.8636], ["O", 0.8928, 0.2172, 0.5197], ["O", 0.8071, 0.2968, 0.8536], ["B", 0.3318, 0.3372, 0.5791], ["O", 0.7468, 0.7213, 0.4944], ["O", 0.3887, 0.8854, 0.4623], ["Al", 0.9853, 0.6848, 0.7813], ["O", 0.529, 0.6526, 0.7874], ["O", 0.9749, 0.5516, 0.7567], ["O", 0.69, 0.9769, 0.6469], ["O", 0.1558, 0.7072, 0.9753], ["B", 0.3985, 0.2446, 0.5171], ["Al", 0.5375, 0.7626, 0.5837], ["O", 0.1289, 0.8478, 0.8489], ["O", 0.8577, 0.4633, 0.6535], ["O", 0.1829, 0.0102, 0.8852], ["O", 0.1485, 0.4205, 0.717], ["O", 0.6876, 0.9394, 0.88], ["O", 0.4125, 0.2994, 0.5528], ["Al", 0.2606, 0.7895, 0.9436], ["O", 0.7641, 0.1095, 0.7041], ["O", 0.7218, 0.4649, 0.5882], ["O", 0.4208, 0.026, 0.5459], ["O", 0.0891, 0.9502, 0.6352], ["O", 0.0955, 0.7851, 0.7667], ["O", 0.2889, 0.2338, 0.503], ["O", 0.1264, 0.1118, 0.4506], ["O", 0.058, 0.0045, 0.7204], ["O", 0.1621, 0.5274, 0.4763], ["B", 0.3145, 0.2452, 0.7173], ["Al", 0.0715, 0.3228, 0.6033], ["O", 0.3716, 0.3758, 0.6148], ["B", 0.1072, 0.9218, 0.8796], ["B", 0.1828, 0.2208, 0.9479], ["B", 0.6825, 0.1517, 0.9399], ["O", 0.7526, 0.6314, 0.6651], ["Al", 0.4758, 0.3691, 0.7551], ["O", 0.0019, 0.376, 0.7936], ["Al", 0.6532, 0.8437, 0.8415], ["B", 0.4436, 0.5662, 0.6971], ["O", 0.5234, 0.4111, 0.8028], ["O", 0.078, 0.1815, 0.5839], ["O", 0.8023, 0.8371, 0.8196], ["Al", 0.0968, 0.4633, 0.7653], ["Al", 0.4492, 0.919, 0.5108], ["B", 0.6493, 0.951, 0.9168], ["O", 0.2537, 0.5394, 0.9428], ["O", 0.1406, 0.3513, 0.6513], ["B", 0.3209, 0.9919, 0.5606], ["O", 0.0264, 0.9133, 0.9089], ["O", 0.7073, 0.7008, 0.86], ["B", 0.123, 0.551, 0.5922], ["O", 0.8938, 0.7934, 0.7582], ["O", 0.5825, 0.5435, 0.8567], ["O", 0.3438, 0.5599, 0.6719], ["O", 0.1375, 0.0826, 0.5219], ["O", 0.5791, 0.6595, 0.917], ["O", 0.3098, 0.7939, 0.8145], ["O", 0.7097, 0.0301, 0.9435], ["O", 0.5721, 0.3828, 0.6611], ["O", 0.5404, 0.019, 0.4815], ["O", 0.6794, 0.1591, 0.4789], ["O", 0.8797, 0.7747, 0.904], ["O", 0.3386, 0.8165, 0.897], ["O", 0.8931, 0.906, 0.6903], ["B", 0.9742, 0.9072, 0.5514], ["Al", 0.1114, 0.6317, 0.5108], ["B", 0.9212, 0.2865, 0.8624], ["O", 0.9171, 0.3098, 0.5949], ["O", 0.9634, 0.6653, 0.8311], ["O", 0.7985, 0.2754, 0.6691], ["O", 0.5139, 0.6496, 0.6869], ["Al", 0.7523, 0.9475, 0.7002], ["O", 0.766, 0.9503, 0.7621], ["Al", 0.8832, 0.1669, 0.5707], ["B", 0.0199, 0.2581, 0.8007], ["B", 0.9432, 0.8441, 0.9249], ["O", 0.9715, 0.6149, 0.4929], ["O", 0.7474, 0.2037, 0.9123], ["Al", 0.8548, 0.7276, 0.8554], ["O", 0.402, 0.393, 0.8876], ["O", 0.5813, 0.6107, 0.4649], ["O", 0.2558, 0.1429, 0.9312], ["O", 0.1279, 0.6223, 0.5609], ["O", 0.713, 0.4634, 0.7029], ["B", 0.0915, 0.0583, 0.4864], ["B", 0.6273, 0.3853, 0.6958], ["Al", 0.273, 0.4273, 0.9053], ["O", 0.2165, 0.3334, 0.5717], ["O", 0.3415, 0.6166, 0.4788], ["B", 0.0879, 0.3695, 0.6883], ["O", 0.8173, 0.3051, 0.7577], ["O", 0.5616, 0.896, 0.9333], ["O", 0.5238, 0.1648, 0.6269], ["B", 0.6051, 0.6501, 0.8735], ["B", 0.2331, 0.5257, 0.834], ["O", 0.632, 0.6353, 0.5595], ["O", 0.6294, 0.7798, 0.6282], ["O", 0.3515, 0.3052, 0.6812], ["O", 0.9361, 0.3636, 0.9751], ["B", 0.7198, 0.2717, 0.8791], ["Al", 0.3074, 0.6665, 0.6308], ["Al", 0.9934, 0.0035, 0.6725], ["O", 0.0967, 0.8864, 0.5555], ["O", 0.0733, 0.2, 0.7728], ["Al", 0.1065, 0.0279, 0.5864], ["O", 0.2553, 0.0408, 0.5872], ["O", 0.523, 0.7963, 0.5284], ["O", 0.1658, 0.7697, 0.5007], ["O", 0.919, 0.1207, 0.6553], ["O", 0.9851, 0.219, 0.8372], ["Al", 0.4699, 0.2867, 0.6458], ["O", 0.1212, 0.1784, 0.9802], ["O", 0.2109, 0.5457, 0.619], ["O", 0.7538, 0.5215, 0.7914], ["O", 0.9769, 0.3387, 0.6915]]}, "structure_after_r2scan": {"lattice_angstrom": [[11.782, 0.0, 0.0], [0.0, 11.782, 0.0], [0.0, 0.0, 33.393]], "sites_fractional": [["Ga", 0.0066, 0.0113, 0.4249], ["In", 0.2403, 0.2489, 0.4435], ["Ga", 0.9941, 0.4924, 0.4531], ["In", 0.2682, 0.7646, 0.4476], ["Ga", 0.4779, 0.9784, 0.4331], ["In", 0.7626, 0.2716, 0.448], ["Ga", 0.4697, 0.5193, 0.438], ["In", 0.7147, 0.7025, 0.4354], ["As", 0.1064, 0.3749, 0.3998], ["As", 0.382, 0.1313, 0.3973], ["As", 0.1183, 0.8612, 0.396], ["As", 0.3724, 0.6415, 0.3907], ["As", 0.6072, 0.3807, 0.403], ["As", 0.8731, 0.1399, 0.3952], ["As", 0.6139, 0.865, 0.3956], ["As", 0.8876, 0.613, 0.3997], ["Ga", 0.0002, 0.2525, 0.3525], ["In", 0.2491, 0.9986, 0.3534], ["Ga", 0.9974, 0.745, 0.3526], ["In", 0.2433, 0.4953, 0.3537], ["Ga", 0.5037, 0.2524, 0.3541], ["In", 0.7486, 0.0001, 0.3531], ["Ga", 0.499, 0.75, 0.3495], ["In", 0.7454, 0.4937, 0.3542], ["As", 0.1151, 0.125, 0.3087], ["As", 0.385, 0.375, 0.3087], ["As", 0.1151, 0.625, 0.3087], ["As", 0.385, 0.875, 0.3087], ["As", 0.6151, 0.125, 0.3087], ["As", 0.885, 0.375, 0.3087], ["As", 0.6151, 0.625, 0.3087], ["As", 0.885, 0.875, 0.3087], ["Ga", 0.0, 0.0, 0.2646], ["In", 0.25, 0.25, 0.2646], ["Ga", 0.0, 0.5, 0.2646], ["In", 0.25, 0.75, 0.2646], ["Ga", 0.5, 0.0, 0.2646], ["In", 0.75, 0.25, 0.2646], ["Ga", 0.5, 0.5, 0.2646], ["In", 0.75, 0.75, 0.2646], ["As", 0.1151, 0.375, 0.2205], ["As", 0.385, 0.125, 0.2205], ["As", 0.1151, 0.875, 0.2205], ["As", 0.385, 0.625, 0.2205], ["As", 0.6151, 0.375, 0.2205], ["As", 0.885, 0.125, 0.2205], ["As", 0.6151, 0.875, 0.2205], ["As", 0.885, 0.625, 0.2205], ["Ga", 0.0, 0.25, 0.1764], ["In", 0.25, 0.0, 0.1764], ["Ga", 0.0, 0.75, 0.1764], ["In", 0.25, 0.5, 0.1764], ["Ga", 0.5, 0.25, 0.1764], ["In", 0.75, 0.0, 0.1764], ["Ga", 0.5, 0.75, 0.1764], ["In", 0.75, 0.5, 0.1764], ["As", 0.1151, 0.125, 0.1323], ["As", 0.385, 0.375, 0.1323], ["As", 0.1151, 0.625, 0.1323], ["As", 0.385, 0.875, 0.1323], ["As", 0.6151, 0.125, 0.1323], ["As", 0.885, 0.375, 0.1323], ["As", 0.6151, 0.625, 0.1323], ["As", 0.885, 0.875, 0.1323], ["Ga", 0.9952, 0.0045, 0.0902], ["In", 0.2539, 0.2483, 0.0885], ["Ga", 0.0008, 0.5042, 0.0885], ["In", 0.2474, 0.7521, 0.0887], ["Ga", 0.5021, 0.9994, 0.0874], ["In", 0.7458, 0.2498, 0.0865], ["Ga", 0.5073, 0.4963, 0.0885], ["In", 0.7507, 0.7459, 0.086], ["As", 0.1247, 0.3862, 0.0475], ["As", 0.3938, 0.1296, 0.0433], ["As", 0.1123, 0.8868, 0.0473], ["As", 0.3802, 0.6151, 0.0492], ["As", 0.6258, 0.3833, 0.0407], ["As", 0.8807, 0.1173, 0.042], ["As", 0.6139, 0.8723, 0.0417], ["As", 0.8926, 0.6236, 0.0404], ["Ga", 1.0, 0.2627, 0.0102], ["In", 0.2246, 0.0377, 0.0064], ["Ga", 0.015, 0.7555, 0.0017], ["In", 0.2816, 0.4773, 0.9995], ["Ga", 0.495, 0.271, 0.9979], ["In", 0.7809, 0.9568, 0.997], ["Ga", 0.4921, 0.7325, 0.0051], ["In", 0.787, 0.4769, 0.9932], ["O", 0.0361, 0.5474, 0.9399], ["Al", 0.2647, 0.4271, 0.6584], ["O", 0.2191, 0.165, 0.7142], ["O", 0.1519, 0.3268, 0.9331], ["O", 0.8224, 0.5932, 0.5644], ["O", 0.3872, 0.7557, 0.9645], ["O", 0.4029, 0.6997, 0.6019], ["Al", 0.5997, 0.5349, 0.8034], ["O", 0.8997, 0.8172, 0.5437], ["B", 0.1356, 0.61, 0.9383], ["B", 0.9492, 0.299, 0.5041], ["O", 0.0712, 0.8005, 0.6863], ["B", 0.6487, 0.0001, 0.784], ["Al", 0.8602, 0.6884, 0.5249], ["O", 0.2088, 0.7881, 0.635], ["Al", 0.8573, 0.458, 0.5989], ["Al", 0.151, 0.221, 0.5382], ["O", 0.9444, 0.3448, 0.8927], ["B", 0.8644, 0.3598, 0.6734], ["Al", 0.5957, 0.6864, 0.512], ["O", 0.6314, 0.11, 0.7759], ["O", 0.5872, 0.3087, 0.7289], ["Al", 0.699, 0.2125, 0.7473], ["Al", 0.8491, 0.4362, 0.7765], ["O", 0.3534, 0.2687, 0.7535], ["Al", 0.4099, 0.6957, 0.8191], ["O", 0.2784, 0.8922, 0.5406], ["O", 0.4827, 0.2159, 0.4976], ["O", 0.6466, 0.8403, 0.7103], ["O", 0.916, 0.8496, 0.9684], ["O", 0.5857, 0.9292, 0.8061], ["Al", 0.622, 0.7237, 0.6825], ["O", 0.9946, 0.9801, 0.4793], ["O", 0.0194, 0.4778, 0.5972], ["O", 0.7125, 0.5303, 0.9413], ["O", 0.5938, 0.2971, 0.8782], ["B", 0.7528, 0.5294, 0.6768], ["O", 0.0613, 0.314, 0.5108], ["O", 0.2249, 0.9463, 0.951], ["O", 0.1861, 0.5257, 0.7949], ["Al", 0.9953, 0.8559, 0.7273], ["O", 0.5725, 0.9372, 0.5928], ["O", 0.3718, 0.3419, 0.9793], ["O", 0.1996, 0.9992, 0.7831], ["Al", 0.4621, 0.7807, 0.9156], ["Al", 0.0076, 0.4049, 0.9323], ["O", 0.1566, 0.6965, 0.9084], ["B", 0.6245, 0.898, 0.6268], ["B", 0.8174, 0.1671, 0.6783], ["O", 0.8993, 0.3725, 0.4742], ["Al", 0.6206, 0.085, 0.6098], ["B", 0.7072, 0.5655, 0.574], ["O", 0.9402, 0.0073, 0.5716], ["B", 0.1231, 0.841, 0.6537], ["Al", 0.5027, 0.3962, 0.8591], ["O", 0.3006, 0.608, 0.8468], ["O", 0.5908, 0.1814, 0.969], ["B", 0.2732, 0.5274, 0.4735], ["B", 0.1718, 0.8489, 0.5343], ["B", 0.2133, 0.0304, 0.9216], ["O", 0.4407, 0.4879, 0.7291], ["B", 0.6307, 0.6067, 0.9493], ["Al", 0.1391, 0.0935, 0.751], ["B", 0.8035, 0.8577, 0.7816], ["O", 0.5049, 0.7467, 0.8613], ["Al", 0.1783, 0.866, 0.7972], ["O", 0.3361, 0.4383, 0.4583], ["O", 0.6092, 0.643, 0.9873], ["O", 0.7373, 0.1356, 0.5858], ["Al", 0.2312, 0.7425, 0.8639], ["B", 0.5637, 0.1355, 0.4884], ["O", 0.1692, 0.4623, 0.8633], ["O", 0.8813, 0.2216, 0.5212], ["O", 0.7845, 0.2877, 0.8559], ["B", 0.3185, 0.3332, 0.5816], ["O", 0.7369, 0.7188, 0.4972], ["O", 0.3808, 0.8888, 0.4646], ["Al", 0.9702, 0.6835, 0.7823], ["O", 0.5153, 0.6479, 0.7894], ["O", 0.9593, 0.5516, 0.7568], ["O", 0.6764, 0.9793, 0.6493], ["O", 0.1455, 0.7029, 0.9763], ["B", 0.3888, 0.2408, 0.5198], ["Al", 0.524, 0.7614, 0.586], ["O", 0.115, 0.8463, 0.8495], ["O", 0.8428, 0.4678, 0.6558], ["O", 0.1669, 0.0098, 0.8857], ["O", 0.1372, 0.4217, 0.7173], ["O", 0.6711, 0.9318, 0.8825], ["O", 0.4003, 0.2943, 0.5559], ["Al", 0.247, 0.7864, 0.9444], ["O", 0.7506, 0.1124, 0.7065], ["O", 0.7043, 0.467, 0.5929], ["O", 0.407, 0.0328, 0.5474], ["O", 0.0777, 0.9524, 0.6383], ["O", 0.0799, 0.7847, 0.7683], ["O", 0.2799, 0.2293, 0.505], ["O", 0.1191, 0.1098, 0.4511], ["O", 0.0437, 0.004, 0.7232], ["O", 0.1531, 0.5295, 0.4776], ["B", 0.3016, 0.2419, 0.7187], ["Al", 0.0567, 0.324, 0.6043], ["O", 0.3569, 0.3747, 0.617], ["B", 0.0923, 0.9208, 0.8801], ["B", 0.1707, 0.2189, 0.9475], ["B", 0.6678, 0.1438, 0.9432], ["O", 0.739, 0.6369, 0.6695], ["Al", 0.4621, 0.3654, 0.7565], ["O", 0.9884, 0.3768, 0.7938], ["Al", 0.6377, 0.8395, 0.843], ["B", 0.4295, 0.5657, 0.7], ["O", 0.5123, 0.4047, 0.8043], ["O", 0.0561, 0.1812, 0.5848], ["O", 0.7858, 0.8324, 0.8211], ["Al", 0.0825, 0.4643, 0.7652], ["Al", 0.4386, 0.9222, 0.5136], ["B", 0.6345, 0.9431, 0.9195], ["O", 0.2396, 0.5356, 0.9421], ["O", 0.1262, 0.349, 0.6524], ["B", 0.3068, 0.9989, 0.5619], ["O", 0.0114, 0.912, 0.9093], ["O", 0.6922, 0.6959, 0.862], ["B", 0.1116, 0.5514, 0.5938], ["O", 0.8781, 0.7932, 0.7597], ["O", 0.5678, 0.5378, 0.8582], ["O", 0.3318, 0.5593, 0.674], ["O", 0.1211, 0.0815, 0.5225], ["O", 0.5631, 0.6535, 0.9184], ["O", 0.2962, 0.791, 0.8151], ["O", 0.6958, 0.0224, 0.9459], ["O", 0.558, 0.3852, 0.6632], ["O", 0.5324, 0.0198, 0.4845], ["O", 0.6693, 0.1596, 0.4782], ["O", 0.8674, 0.7695, 0.9048], ["O", 0.3239, 0.813, 0.8979], ["O", 0.8779, 0.9096, 0.6924], ["B", 0.9627, 0.9031, 0.5553], ["Al", 0.1033, 0.6351, 0.5125], ["B", 0.8997, 0.2848, 0.8627], ["O", 0.9021, 0.3137, 0.597], ["O", 0.9473, 0.6603, 0.8317], ["O", 0.7851, 0.2785, 0.6712], ["O", 0.4998, 0.6508, 0.6915], ["Al", 0.7371, 0.9508, 0.702], ["O", 0.7522, 0.9517, 0.7649], ["Al", 0.8732, 0.1706, 0.5725], ["B", 0.0056, 0.2589, 0.8014], ["B", 0.9303, 0.8404, 0.9252], ["O", 0.9627, 0.6136, 0.4955], ["O", 0.7315, 0.1989, 0.916], ["Al", 0.839, 0.7218, 0.8564], ["O", 0.3822, 0.3889, 0.8864], ["O", 0.5713, 0.6102, 0.467], ["O", 0.2445, 0.1412, 0.9312], ["O", 0.1202, 0.6226, 0.5627], ["O", 0.6984, 0.4654, 0.7051], ["B", 0.0782, 0.0574, 0.4865], ["B", 0.614, 0.3865, 0.6975], ["Al", 0.2544, 0.4247, 0.9038], ["O", 0.2034, 0.3271, 0.5741], ["O", 0.3263, 0.6251, 0.4833], ["B", 0.074, 0.3705, 0.689], ["O", 0.8034, 0.3052, 0.7595], ["O", 0.5472, 0.888, 0.9364], ["O", 0.5136, 0.166, 0.6293], ["B", 0.59, 0.6446, 0.875], ["B", 0.2159, 0.5259, 0.8341], ["O", 0.6186, 0.6373, 0.5621], ["O", 0.6113, 0.7829, 0.6314], ["O", 0.3389, 0.3033, 0.6831], ["O", 0.9257, 0.3617, 0.9757], ["B", 0.7005, 0.2655, 0.8829], ["Al", 0.294, 0.6657, 0.6332], ["Al", 0.9802, 0.0058, 0.6753], ["O", 0.0862, 0.8869, 0.5591], ["O", 0.0638, 0.2003, 0.7748], ["Al", 0.0911, 0.0283, 0.5892], ["O", 0.2389, 0.0507, 0.5874], ["O", 0.5115, 0.7981, 0.531], ["O", 0.1527, 0.7754, 0.503], ["O", 0.908, 0.1249, 0.6589], ["O", 0.9645, 0.2198, 0.837], ["Al", 0.4576, 0.2874, 0.6477], ["O", 0.1127, 0.178, 0.9809], ["O", 0.1974, 0.5458, 0.6216], ["O", 0.7411, 0.5204, 0.7938], ["O", 0.9625, 0.3446, 0.6933]]}, "definitions": "The barrier for holes is the channel's valence edge less the insulator's, and that for electrons is the insulator's conduction edge less the channel's. By our own rule, the glass's valence edge passes over one filled level for every 20 anions, which in oxides usually puts it 0.2 to 0.7 eV under the highest, and with nitrogen can put it further. Its conduction edge passes over up to as many empty levels that are spread over fewer than ten atoms.", "run_times": ["r²SCAN and HSE06 on the channel's crystal in our DFT code (8 atoms): 279 s on 16 vCPUs (AMD EPYC).", "melt, quench and vibrations of the glass with PET-MAD, 6 runs (130 atoms): 977 to 2,703 s each on 4 vCPUs (AMD EPYC, Intel Xeon).", "r²SCAN relaxation of the glass in our DFT code, 6 runs (130 atoms): 220 to 573 s each on 16 vCPUs (AMD EPYC, Intel Xeon).", "levels of the glass in our DFT code, once with HSE06 and twice with dielectric-dependent PBE0, 6 runs (130 atoms): 246 to 554 s each on 16 vCPUs (AMD EPYC, Intel Xeon).", "melt and quench of the insulator on the channel with PET-MAD, 10 runs (275 atoms): 902 to 1,653 s each on 16 vCPUs (AMD EPYC, Intel Xeon).", "r²SCAN relaxation of the stack in our DFT code, 10 runs (275 atoms): 171 to 714 s each on 16 vCPUs (AMD EPYC, Intel Xeon)."]}